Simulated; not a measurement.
{"step": "Si2H6* → 2 SiH3*", "covered_by": "CH3*, 12 in the cell, or 7.9 a nm²", "face": "TaSi₂(10-12)", "about": "Part of a network of reactions for the thermal atomic layer deposition of TaSi2 on itself. The slab was cut from the crystal at rev-vdW-DF2's lattice (a = 4.800, c = 6.586 Å), and is 7.6 Å thick, with its lowest 52% of atoms held and Si outermost. In rev-vdW-DF2 it had the lowest surface energy of 24 endings of 6 low-index faces that aren't polar, each in its smallest cell, at chemical potentials midway between those of the film's equilibria with its two neighbouring solids. In rev-vdW-DF2's tests of this slab with Cl, CO and an adatom, a finer k-mesh than the energies' moved an energy of adsorption by up to 0.009 eV (0.6%), a wider cell (where the site was the same) by 0.01 eV (0.7%), and more held layers by 0.06 eV (3.8%), where the percentages are of those energies' mean size.", "method": "Plane-wave PAW DFT in our DFT code. rev-vdW-DF2 made the structures and vibrations, from starts that learned potentials proposed, and r²SCAN+rVV10, optB88-vdW and RPBE are single points on those structures. optB88-vdW is close kin to rev-vdW-DF2, so their agreement shows little. RPBE has no dispersion, so it binds large fragments too weakly, to the slab and to each other. A star marks what is adsorbed. Energies are electronic, with no zero-point energy unless they say so. PET-MAD ran with D3 dispersion. The slab is Ta27Si60, with its lowest 45 atoms held, in a cell of 1.53 nm² by 27.5 Å, with a dipole correction. Its k-mesh is 2×2 shifted for structures and 3×3 shifted for energies, which are extrapolated from a Gaussian smearing of 0.2 eV. Each energy had a search for lower electronic states. rev-vdW-DF2's also tested for a magnet, and the other methods have spin only where it found one. In a bond or a structure the slab's atoms are marked (s) and the layer's (l), and z is from the slab's highest atom under the layer alone. Atoms count as bonded within 1.22 times the sum of their covalent radii plus 0.1 Å, and hollows of different stacking aren't told apart. Wavenumbers are with the slab held still, so by the reduced mass the stretch of a bond to one of its atoms is too low, by up to about half where that atom is much the lighter. The layer is held still too, so the stretch of a heavy atom's bond to one of its light atoms can be several times too low. The layer's copies are spectators, and whatever the equation names is added to them. Every structure has that same count, which stay whole on the slab but are arranged anew, and its energy is taken against the layer alone, as its own search arranged it, which needn't be the lowest way. What is added can squeeze the spectators into the rest of a small cell, which can cost more than on a wide face at this coverage. Only a metal atom that is added, bare or in a complex, may bond to spectators, and not if one of its ligands is their like. Any other bond to one counts as another species, and so as another step. Whether such a layer would form, or last at a process's temperature, isn't tested here. Each reactant and product is at its lowest found, in a cell of its own with the whole layer. But Si2H6* was sought by landing the free molecule, so a lower form may lie behind a barrier. A path may pass through such a form, and the values still count from the given one.", "the_layer_alone_in_rev-vdW-DF2": {"copies_by_their_bonds": {"C to 1 Si": 7, "C to 1 Si and 1 Ta; H to 1 Ta": 3, "C to 1 Ta": 2}, "it_rebuilds_the_face": "It moves atoms of the slab by up to about 1.1 Å."}, "search": "The learned potential PET-MAD began 36 scans and 80 guesses with the bonds half made, tried tops in 96 further arrangements of the spectators, and refined the lowest.", "known_errors": ["Against 15 barriers of small molecules on Ru, Rh, Ir and NiAl, derived from measurements (three are those of functionals that match molecular beams, one of them RPBE), the mean absolute error was 0.41 eV (46% of the mean size) in rev-vdW-DF2, 0.50 (55%) in r²SCAN+rVV10, 0.35 (39%) in optB88-vdW and 0.16 (18%) in RPBE. On average rev-vdW-DF2 put the 7 from the gas 0.56 eV (77%) too low, the 5 splittings on the surface 0.29 eV (31%) too low and the 3 recombinations 0.28 eV (22%) too high. In rev-vdW-DF2, 29 differences between them of over 0.2 eV (0.87 on average) were 58% off, and 86% had the right sign. So rev-vdW-DF2 missed our pass mark (0.2 eV and 25%, with differences under 50% off and 85% right in sign). RPBE met it. Trends between faces are barely tested. No measured case had a halogen, a precursor or a large ligand, or was on Mo or a silicide.", "That check is of clean faces. Among spectators only two values were checked, water's binding among O on Ru and CO's barrier to burning among O on Rh (with 0.44 of a layer, against the measured 0.5), and the mean absolute error was 0.18 eV (20% of the mean size) in rev-vdW-DF2, 0.33 (37%) in r²SCAN+rVV10, 0.18 (21%) in optB88-vdW and 0.27 (30%) in RPBE. These are too few for a pass.", "A lower arrangement may exist. A fragment that is no step's reactant has seldom had such a start.", "Of 161 random states and tops on covered faces, a search twice as long from another seed found one lower by over 0.1 eV for 29 (18%), by 1.12 eV at most, and only a higher one for 25. It found one for 1 of the 2 that had none.", "In 14 random cases with no spin in the narrower cells, VASP's r²SCAN+rVV10 gave the saddles' heights over their two ends within 0.008 eV of this program's on average (1.0% of their mean size), and 0.04 eV at worst."], "outcome": "Its barrier is unknown, which doesn't show that the step is slow. At the top that was found, a spectator had reacted or been pushed off, or an atom of the slab had left its site. That may mean that the layer leaves it no room or reacts with it, or only that the search failed.", "reaction_energy_eV": {"covered": {"rev-vdW-DF2": -0.91, "r²SCAN+rVV10": -1.04, "optB88-vdW": -0.53, "RPBE": 0.28, "range": "1.32 eV, 191% of their mean size (0.51 eV without RPBE)", "signs": "differ, but only by RPBE's"}, "clean": {"rev-vdW-DF2": -0.48, "r²SCAN+rVV10": -0.48, "optB88-vdW": -0.61, "RPBE": -0.42}}, "notes": ["On the clean face's lowest proposed path DFT found no saddle, as it only falls towards the products, so there is no top to compare.", "Si2H6* is bound differently on the clean face (Si to 1 Si and 2 Ta; H to 1 Ta; Si to 1 Si and 1 Ta; H to 1 Si), so the two faces' values are of unlike states."], "doubts": ["Some of these results are doubtful; see the notes after them."], "notes_on_the_results": {"doubts": ["Si2H6*, with the layer, moves an atom of the slab by about 1.09 Å, so it doesn't simply lie on the face as that was cut.", "In rev-vdW-DF2 2 of 5 starts of Si2H6* didn't stay as they were. The lowest of those became SiH3SiH2* + H*, 0.05 eV below the given state, which may be short-lived.", "On PET-MAD 16 of 112 starts of Si2H6* broke up, so it may split where it reaches the slab, as most of those starts put it in a ready hole in the layer. Its state is only the lowest that stayed whole.", "On PET-MAD 13 of 40 starts of Si2H6* on the clean face broke up, so it may split as it lands. Its state is only the lowest that stayed whole.", "SiH3*, with the layer, moves an atom of the slab by about 1.74 Å, so it doesn't simply lie on the face as that was cut."]}, "run_times": ["a search for a fragment's layers with the learned potential PET-MAD (167 atoms): 6,184 s on 16 vCPUs (AMD EPYC).", "anneals by molecular dynamics, and relaxations with a learned potential, and not DFT (135 atoms): 141 s on one shared H100.", "relaxations with a learned potential, and not DFT (135 atoms): 2 s on one shared H100.", "rev-vdW-DF2 relaxation of a slab in our DFT code, 4 runs (135 atoms): 178 to 352 s each on 16 vCPUs (AMD EPYC).", "rev-vdW-DF2 single point on a slab in our DFT code, with a search for lower electronic states, 3 runs (135 to 143 atoms): 43 to 484 s each on 16 vCPUs (AMD EPYC).", "a search for a fragment's poses with the learned potential PET-MAD (95 atoms): 487 s on 16 vCPUs (AMD EPYC).", "a search for a step's saddles with the learned potential PET-MAD, 2 runs (95 to 143 atoms): 981 to 8,599 s each on 16 vCPUs (AMD EPYC, Intel Xeon).", "a search for a fragment's poses among spectators with the learned potential PET-MAD (143 atoms): 1,889 s on 16 vCPUs (AMD EPYC).", "rev-vdW-DF2 search for a saddle and its ends in our DFT code, with the learned potential PET-MAD choosing the steps (143 atoms): 1,976 s on 16 vCPUs (Intel Xeon).", "r²SCAN+rVV10 single point on a slab in our DFT code, with a search for lower electronic states, 2 runs (135 to 143 atoms): 309 to 372 s each on 16 vCPUs (AMD EPYC, Intel Xeon).", "optB88-vdW single point on a slab in our DFT code, with a search for lower electronic states, 2 runs (135 to 143 atoms): 69 to 128 s each on 16 vCPUs (AMD EPYC).", "RPBE single point on a slab in our DFT code, with a search for lower electronic states, 2 runs (135 to 143 atoms): 80 to 123 s each on 16 vCPUs (AMD EPYC).", "rev-vdW-DF2 force constants of an adsorbate by finite differences in our DFT code, 2 runs (143 atoms): 578 to 1,323 s each on 16 vCPUs (AMD EPYC, Intel Xeon)."]}